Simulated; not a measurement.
{"series": "infrared bands: on β-Si₃N₄(0001) with 6.0 NH₂ and 6.0 NH per nm²: SiMe₂(NMe₂)₂ binds at N–H and loses L as HL", "what_changes": "which ligand L reacts", "about": "These values are gathered from the members' own records, and the series may have further members that aren't given here. A pair of members is compared in the methods that have both. The methods disagree on it if two put it in opposite orders, each by more than any stated margin, and it's otherwise too close to tell if one is within that margin. Signs are counted likewise. A percentage is null where the mean size is within the margin. Agreement between methods doesn't show that they're right.", "quantities": [{"quantity": "the harmonic wavenumber of the mean N–H stretch of hydrogen-bonded NH on two A, after the step, in cm⁻¹", "methods_and_checks": ["Plane-wave PAW DFT on slabs in VASP 6.6.1, with each method's force constants at its own minimum, for the atoms around the named group alone. In the quantity's name, M stands for an added group's central atom, A for one of the face's own atoms other than C, N, O or a chalcogen, and Hal for a halogen. A mean is over r²SCAN+rVV10's modes of that motion, by our code's assignment, whatever their phase or intensity, so neither it nor a highest mode need be where a member's band peaks. The other methods' modes are matched to those. Anharmonicity, which these values lack, lowers a stretch of H by about 4%, or more if it's hydrogen-bonded. Against 27 measured bands of groups on oxides and nitrides, mostly as powders or films, r²SCAN+rVV10's wavenumbers (with anharmonicity for stretches of H, and otherwise harmonic) are a median 1.5% off, or 27 cm⁻¹, with 11 too high. 25 are within 6%, and the worst is 9% off. Of 24 differences of 20 cm⁻¹ or more between like bands, 19 have the right sign, and their median error is 60%. 2 more measured bands couldn't be matched with a calculated one. 1 hadn't finished, and couldn't turn the verdict. That missed our marks, which were a median of 2.5%, nine in ten within 6%, four signs in five, and differences to 50%."], "members": [{"member": "Me", "note": "Here it's the mean N–H stretch of hydrogen-bonded NH on two Si.", "r²SCAN+rVV10": 3322.0, "rev-vdW-DF2": 3186.0, "PBEsol": 3085.0}, {"member": "NMe₂", "note": "Here it's the mean N–H stretch of hydrogen-bonded NH on two Si.", "r²SCAN+rVV10": 3347.0, "rev-vdW-DF2": 3217.0, "PBEsol": 3141.0}], "agreement": {"margin": 10.0, "all methods": {"on_each_member's_sign": {"agree": 2, "disagree": 0}, "on_each_pair's_order": {"agree": 1, "disagree": 0}}, "rev-vdW-DF2 against r²SCAN+rVV10": {"on_each_member's_sign": {"agree": 2, "disagree": 0}, "on_each_pair's_order": {"agree": 1, "disagree": 0}, "mean_difference": -133.0, "mean_absolute_difference_as_percent_of_the_mean_size": 4.0, "mean_absolute_difference_in_changes_between_members_as_percent_of_their_mean_size": 24.0}, "PBEsol against r²SCAN+rVV10": {"on_each_member's_sign": {"agree": 2, "disagree": 0}, "on_each_pair's_order": {"agree": 1, "disagree": 0}, "mean_difference": -222.0, "mean_absolute_difference_as_percent_of_the_mean_size": 6.6, "mean_absolute_difference_in_changes_between_members_as_percent_of_their_mean_size": 124.0}}}, {"quantity": "the harmonic wavenumber of the mean N–H stretch of hydrogen-bonded NH on A and M, after the step, in cm⁻¹", "methods_and_checks": ["Plane-wave PAW DFT on slabs in VASP 6.6.1, with each method's force constants at its own minimum, for the atoms around the named group alone. In the quantity's name, M stands for an added group's central atom, A for one of the face's own atoms other than C, N, O or a chalcogen, and Hal for a halogen. A mean is over r²SCAN+rVV10's modes of that motion, by our code's assignment, whatever their phase or intensity, so neither it nor a highest mode need be where a member's band peaks. The other methods' modes are matched to those. Anharmonicity, which these values lack, lowers a stretch of H by about 4%, or more if it's hydrogen-bonded. Against 27 measured bands of groups on oxides and nitrides, mostly as powders or films, r²SCAN+rVV10's wavenumbers (with anharmonicity for stretches of H, and otherwise harmonic) are a median 1.5% off, or 27 cm⁻¹, with 11 too high. 25 are within 6%, and the worst is 9% off. Of 24 differences of 20 cm⁻¹ or more between like bands, 19 have the right sign, and their median error is 60%. 2 more measured bands couldn't be matched with a calculated one. 1 hadn't finished, and couldn't turn the verdict. That missed our marks, which were a median of 2.5%, nine in ten within 6%, four signs in five, and differences to 50%."], "members": [{"member": "Me", "note": "Here it's the mean N–H stretch of hydrogen-bonded NH on two Si.", "r²SCAN+rVV10": 3344.0, "rev-vdW-DF2": 3222.0, "PBEsol": 3145.0}, {"member": "NMe₂", "note": "Here it's the mean N–H stretch of hydrogen-bonded NH on two Si.", "r²SCAN+rVV10": 3320.0, "rev-vdW-DF2": 3199.0, "PBEsol": 3115.0}], "agreement": {"margin": 10.0, "all methods": {"on_each_member's_sign": {"agree": 2, "disagree": 0}, "on_each_pair's_order": {"agree": 1, "disagree": 0}}, "rev-vdW-DF2 against r²SCAN+rVV10": {"on_each_member's_sign": {"agree": 2, "disagree": 0}, "on_each_pair's_order": {"agree": 1, "disagree": 0}, "mean_difference": -122.0, "mean_absolute_difference_as_percent_of_the_mean_size": 3.6, "mean_absolute_difference_in_changes_between_members_as_percent_of_their_mean_size": 4.2}, "PBEsol against r²SCAN+rVV10": {"on_each_member's_sign": {"agree": 2, "disagree": 0}, "on_each_pair's_order": {"agree": 1, "disagree": 0}, "mean_difference": -202.0, "mean_absolute_difference_as_percent_of_the_mean_size": 6.1, "mean_absolute_difference_in_changes_between_members_as_percent_of_their_mean_size": 25.0}}}, {"quantity": "the harmonic wavenumber of the mean C–H stretch of CH₃ on M, after the step, in cm⁻¹", "methods_and_checks": ["Plane-wave PAW DFT on slabs in VASP 6.6.1, with each method's force constants at its own minimum, for the atoms around the named group alone. In the quantity's name, M stands for an added group's central atom, A for one of the face's own atoms other than C, N, O or a chalcogen, and Hal for a halogen. A mean is over r²SCAN+rVV10's modes of that motion, by our code's assignment, whatever their phase or intensity, so neither it nor a highest mode need be where a member's band peaks. The other methods' modes are matched to those. Anharmonicity, which these values lack, lowers a stretch of H by about 4%, or more if it's hydrogen-bonded. Against 27 measured bands of groups on oxides and nitrides, mostly as powders or films, r²SCAN+rVV10's wavenumbers (with anharmonicity for stretches of H, and otherwise harmonic) are a median 1.5% off, or 27 cm⁻¹, with 11 too high. 25 are within 6%, and the worst is 9% off. Of 24 differences of 20 cm⁻¹ or more between like bands, 19 have the right sign, and their median error is 60%. 2 more measured bands couldn't be matched with a calculated one. 1 hadn't finished, and couldn't turn the verdict. That missed our marks, which were a median of 2.5%, nine in ten within 6%, four signs in five, and differences to 50%."], "members": [{"member": "Me", "note": "Here it's the mean C–H stretch of CH₃ on Si.", "r²SCAN+rVV10": 3059.0, "rev-vdW-DF2": 2975.0, "PBEsol": 2993.0}, {"member": "NMe₂", "note": "Here it's the mean C–H stretch of CH₃ on Si.", "r²SCAN+rVV10": 3056.0, "rev-vdW-DF2": 2977.0, "PBEsol": 2996.0}], "agreement": {"margin": 10.0, "all methods": {"on_each_member's_sign": {"agree": 2, "disagree": 0}, "on_each_pair's_order": {"agree": 0, "disagree": 0, "too_close_to_tell": 1}}, "rev-vdW-DF2 against r²SCAN+rVV10": {"on_each_member's_sign": {"agree": 2, "disagree": 0}, "on_each_pair's_order": {"agree": 0, "disagree": 0, "too_close_to_tell": 1}, "mean_difference": -81.5, "mean_absolute_difference_as_percent_of_the_mean_size": 2.7, "mean_absolute_difference_in_changes_between_members_as_percent_of_their_mean_size": null}, "PBEsol against r²SCAN+rVV10": {"on_each_member's_sign": {"agree": 2, "disagree": 0}, "on_each_pair's_order": {"agree": 0, "disagree": 0, "too_close_to_tell": 1}, "mean_difference": -63.0, "mean_absolute_difference_as_percent_of_the_mean_size": 2.1, "mean_absolute_difference_in_changes_between_members_as_percent_of_their_mean_size": null}}}, {"quantity": "the harmonic wavenumber of the mean umbrella of CH₃ on N, after the step, in cm⁻¹", "methods_and_checks": ["Plane-wave PAW DFT on slabs in VASP 6.6.1, with each method's force constants at its own minimum, for the atoms around the named group alone. In the quantity's name, M stands for an added group's central atom, A for one of the face's own atoms other than C, N, O or a chalcogen, and Hal for a halogen. A mean is over r²SCAN+rVV10's modes of that motion, by our code's assignment, whatever their phase or intensity, so neither it nor a highest mode need be where a member's band peaks. The other methods' modes are matched to those. Anharmonicity, which these values lack, lowers a stretch of H by about 4%, or more if it's hydrogen-bonded. Against 27 measured bands of groups on oxides and nitrides, mostly as powders or films, r²SCAN+rVV10's wavenumbers (with anharmonicity for stretches of H, and otherwise harmonic) are a median 1.5% off, or 27 cm⁻¹, with 11 too high. 25 are within 6%, and the worst is 9% off. Of 24 differences of 20 cm⁻¹ or more between like bands, 19 have the right sign, and their median error is 60%. 2 more measured bands couldn't be matched with a calculated one. 1 hadn't finished, and couldn't turn the verdict. That missed our marks, which were a median of 2.5%, nine in ten within 6%, four signs in five, and differences to 50%."], "members": [{"member": "Me", "r²SCAN+rVV10": 1446.0, "rev-vdW-DF2": 1407.0, "PBEsol": 1379.0}, {"member": "NMe₂", "r²SCAN+rVV10": 1439.0, "rev-vdW-DF2": 1401.0, "PBEsol": 1375.0}], "agreement": {"margin": 10.0, "all methods": {"on_each_member's_sign": {"agree": 2, "disagree": 0}, "on_each_pair's_order": {"agree": 0, "disagree": 0, "too_close_to_tell": 1}}, "rev-vdW-DF2 against r²SCAN+rVV10": {"on_each_member's_sign": {"agree": 2, "disagree": 0}, "on_each_pair's_order": {"agree": 0, "disagree": 0, "too_close_to_tell": 1}, "mean_difference": -38.5, "mean_absolute_difference_as_percent_of_the_mean_size": 2.7, "mean_absolute_difference_in_changes_between_members_as_percent_of_their_mean_size": null}, "PBEsol against r²SCAN+rVV10": {"on_each_member's_sign": {"agree": 2, "disagree": 0}, "on_each_pair's_order": {"agree": 0, "disagree": 0, "too_close_to_tell": 1}, "mean_difference": -65.5, "mean_absolute_difference_as_percent_of_the_mean_size": 4.5, "mean_absolute_difference_in_changes_between_members_as_percent_of_their_mean_size": null}}}, {"quantity": "the harmonic wavenumber of the highest heavy-atom stretch of CH₃ on N, after the step, in cm⁻¹", "methods_and_checks": ["Plane-wave PAW DFT on slabs in VASP 6.6.1, with each method's force constants at its own minimum, for the atoms around the named group alone. In the quantity's name, M stands for an added group's central atom, A for one of the face's own atoms other than C, N, O or a chalcogen, and Hal for a halogen. A mean is over r²SCAN+rVV10's modes of that motion, by our code's assignment, whatever their phase or intensity, so neither it nor a highest mode need be where a member's band peaks. The other methods' modes are matched to those. Anharmonicity, which these values lack, lowers a stretch of H by about 4%, or more if it's hydrogen-bonded. Against 27 measured bands of groups on oxides and nitrides, mostly as powders or films, r²SCAN+rVV10's wavenumbers (with anharmonicity for stretches of H, and otherwise harmonic) are a median 1.5% off, or 27 cm⁻¹, with 11 too high. 25 are within 6%, and the worst is 9% off. Of 24 differences of 20 cm⁻¹ or more between like bands, 19 have the right sign, and their median error is 60%. 2 more measured bands couldn't be matched with a calculated one. 1 hadn't finished, and couldn't turn the verdict. That missed our marks, which were a median of 2.5%, nine in ten within 6%, four signs in five, and differences to 50%."], "members": [{"member": "Me", "r²SCAN+rVV10": 1204.0, "rev-vdW-DF2": 1179.0, "PBEsol": 1211.0}, {"member": "NMe₂", "r²SCAN+rVV10": 1187.0, "rev-vdW-DF2": 1161.0, "PBEsol": 1190.0}], "agreement": {"margin": 10.0, "all methods": {"on_each_member's_sign": {"agree": 2, "disagree": 0}, "on_each_pair's_order": {"agree": 1, "disagree": 0}}, "rev-vdW-DF2 against r²SCAN+rVV10": {"on_each_member's_sign": {"agree": 2, "disagree": 0}, "on_each_pair's_order": {"agree": 1, "disagree": 0}, "mean_difference": -25.5, "mean_absolute_difference_as_percent_of_the_mean_size": 2.1, "mean_absolute_difference_in_changes_between_members_as_percent_of_their_mean_size": 5.9}, "PBEsol against r²SCAN+rVV10": {"on_each_member's_sign": {"agree": 2, "disagree": 0}, "on_each_pair's_order": {"agree": 1, "disagree": 0}, "mean_difference": 5.0, "mean_absolute_difference_as_percent_of_the_mean_size": 0.4, "mean_absolute_difference_in_changes_between_members_as_percent_of_their_mean_size": 23.5}}}, {"quantity": "the harmonic wavenumber of the mean umbrella of CH₃ on M, after the step, in cm⁻¹", "methods_and_checks": ["Plane-wave PAW DFT on slabs in VASP 6.6.1, with each method's force constants at its own minimum, for the atoms around the named group alone. In the quantity's name, M stands for an added group's central atom, A for one of the face's own atoms other than C, N, O or a chalcogen, and Hal for a halogen. A mean is over r²SCAN+rVV10's modes of that motion, by our code's assignment, whatever their phase or intensity, so neither it nor a highest mode need be where a member's band peaks. The other methods' modes are matched to those. Anharmonicity, which these values lack, lowers a stretch of H by about 4%, or more if it's hydrogen-bonded. Against 27 measured bands of groups on oxides and nitrides, mostly as powders or films, r²SCAN+rVV10's wavenumbers (with anharmonicity for stretches of H, and otherwise harmonic) are a median 1.5% off, or 27 cm⁻¹, with 11 too high. 25 are within 6%, and the worst is 9% off. Of 24 differences of 20 cm⁻¹ or more between like bands, 19 have the right sign, and their median error is 60%. 2 more measured bands couldn't be matched with a calculated one. 1 hadn't finished, and couldn't turn the verdict. That missed our marks, which were a median of 2.5%, nine in ten within 6%, four signs in five, and differences to 50%."], "members": [{"member": "Me", "note": "Here it's the mean umbrella of CH₃ on Si.", "r²SCAN+rVV10": 1264.0, "rev-vdW-DF2": 1237.0, "PBEsol": 1207.0}, {"member": "NMe₂", "note": "Here it's the mean umbrella of CH₃ on Si.", "r²SCAN+rVV10": 1263.0, "rev-vdW-DF2": 1234.0, "PBEsol": 1205.0}], "agreement": {"margin": 10.0, "all methods": {"on_each_member's_sign": {"agree": 2, "disagree": 0}, "on_each_pair's_order": {"agree": 0, "disagree": 0, "too_close_to_tell": 1}}, "rev-vdW-DF2 against r²SCAN+rVV10": {"on_each_member's_sign": {"agree": 2, "disagree": 0}, "on_each_pair's_order": {"agree": 0, "disagree": 0, "too_close_to_tell": 1}, "mean_difference": -28.0, "mean_absolute_difference_as_percent_of_the_mean_size": 2.2, "mean_absolute_difference_in_changes_between_members_as_percent_of_their_mean_size": null}, "PBEsol against r²SCAN+rVV10": {"on_each_member's_sign": {"agree": 2, "disagree": 0}, "on_each_pair's_order": {"agree": 0, "disagree": 0, "too_close_to_tell": 1}, "mean_difference": -57.5, "mean_absolute_difference_as_percent_of_the_mean_size": 4.6, "mean_absolute_difference_in_changes_between_members_as_percent_of_their_mean_size": null}}}, {"quantity": "the harmonic wavenumber of the highest heavy-atom stretch of NH on A and M, after the step, in cm⁻¹", "methods_and_checks": ["Plane-wave PAW DFT on slabs in VASP 6.6.1, with each method's force constants at its own minimum, for the atoms around the named group alone. In the quantity's name, M stands for an added group's central atom, A for one of the face's own atoms other than C, N, O or a chalcogen, and Hal for a halogen. A mean is over r²SCAN+rVV10's modes of that motion, by our code's assignment, whatever their phase or intensity, so neither it nor a highest mode need be where a member's band peaks. The other methods' modes are matched to those. Anharmonicity, which these values lack, lowers a stretch of H by about 4%, or more if it's hydrogen-bonded. Against 27 measured bands of groups on oxides and nitrides, mostly as powders or films, r²SCAN+rVV10's wavenumbers (with anharmonicity for stretches of H, and otherwise harmonic) are a median 1.5% off, or 27 cm⁻¹, with 11 too high. 25 are within 6%, and the worst is 9% off. Of 24 differences of 20 cm⁻¹ or more between like bands, 19 have the right sign, and their median error is 60%. 2 more measured bands couldn't be matched with a calculated one. 1 hadn't finished, and couldn't turn the verdict. That missed our marks, which were a median of 2.5%, nine in ten within 6%, four signs in five, and differences to 50%."], "members": [{"member": "Me", "note": "Here it's the highest heavy-atom stretch of NH on two Si.", "r²SCAN+rVV10": 943.0, "rev-vdW-DF2": 908.0, "PBEsol": 912.0}, {"member": "NMe₂", "note": "Here it's the highest heavy-atom stretch of NH on two Si.", "r²SCAN+rVV10": 986.0, "rev-vdW-DF2": 954.0, "PBEsol": 960.0}], "agreement": {"margin": 10.0, "all methods": {"on_each_member's_sign": {"agree": 2, "disagree": 0}, "on_each_pair's_order": {"agree": 1, "disagree": 0}}, "rev-vdW-DF2 against r²SCAN+rVV10": {"on_each_member's_sign": {"agree": 2, "disagree": 0}, "on_each_pair's_order": {"agree": 1, "disagree": 0}, "mean_difference": -33.5, "mean_absolute_difference_as_percent_of_the_mean_size": 3.5, "mean_absolute_difference_in_changes_between_members_as_percent_of_their_mean_size": 7.0}, "PBEsol against r²SCAN+rVV10": {"on_each_member's_sign": {"agree": 2, "disagree": 0}, "on_each_pair's_order": {"agree": 1, "disagree": 0}, "mean_difference": -28.5, "mean_absolute_difference_as_percent_of_the_mean_size": 3.0, "mean_absolute_difference_in_changes_between_members_as_percent_of_their_mean_size": 11.6}}}]}